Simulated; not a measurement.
{"formula": "LaPd15Bi4", "space_group": "P4/mmm", "property": "Bader charges", "method": {"name": "r²SCAN, with Bader's analysis of the density", "program": "our DFT code", "known_error": "In our tests on over 100 crystals, our DFT code's and VASP's mean charges of an element differed by 0.01 e in the median, and by about 0.3 e at most, in perchlorates, where our DFT code's match a calculation with all the electrons."}, "notes": ["Sites are numbered by element in the order of the structure's list, and are given only where an element's atoms differ by 0.05 e or more.", "A Bader charge is not an oxidation state: in a salt it's usually smaller, and in an alloy it also counts how the atoms share the space.", "Our own script averages the atoms' charges, and gives any maximum of the density on a bond between two like atoms of a non-metal or metalloid to those atoms.", "Electrons between the atoms, as in an electride, count as an atom's unless the density has a maximum there.", "The values leave out spin–orbit coupling."], "structure": {"cell": {"a": 4.145, "c": 20.381}, "sites": [["La", "1a", 0, 0, 0], ["Pd", "1c", 0.5, 0.5, 0], ["Pd", "2e", 0, 0.5, 0.5], ["Pd", "2h", 0.5, 0.5, 0.2056], ["Pd", "2h", 0.5, 0.5, 0.4013], ["Pd", "4i", 0, 0.5, 0.1047], ["Pd", "4i", 0, 0.5, 0.3023], ["Bi", "2g", 0, 0, 0.2023], ["Bi", "2g", 0, 0, 0.4008]], "relaxed_in": "r²SCAN", "starting_structure": "a calculated one from the Alexandria database"}, "values": {"mean_charges_e": {"La": 1.47, "Pd": -0.27, "Bi": 0.65}, "charges_of_unlike_sites_e": {"Pd1": -0.49, "Pd2": -0.22, "Pd3": -0.22, "Pd4": -0.2, "Pd5": -0.36, "Pd6": -0.22}, "mean_basin_volumes_Å3": {"La": 17.9, "Pd": 17.1, "Bi": 19.0}}, "ground_state": {"method": "r²SCAN", "program": "our DFT code", "energy_above_hull_meV_per_atom": 33, "magnetic_order": "none"}, "run_times": {"this_property": ["Our DFT code, r²SCAN single point with Bader charges (20 atoms, 676 k-points): 50 s on 16 vCPUs (Intel Xeon)."]}}